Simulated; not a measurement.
{"step": "CH3CH2OH* + Cl* → CH3CH2O* + HCl*", "covered_by": "Cl*, 6 in the cell, or 5.9 a nm²", "face": "Ru(0001)", "about": "Part of a network of reactions for the thermal atomic layer deposition of Ru on itself. The slab was cut from the crystal at rev-vdW-DF2's lattice (a = 2.711, c = 4.276 Å), and is 6.4 Å thick, with its lowest 50% of atoms held. In rev-vdW-DF2's tests of this slab with Cl, CO and an adatom, a finer k-mesh than the energies' moved an energy of adsorption by up to 0.01 eV (0.5%), a wider cell (where the site was the same) by 0.01 eV (0.6%), and more held layers by 0.07 eV (3.3%), where the percentages are of those energies' mean size.", "method": "Plane-wave PAW DFT in our DFT code. rev-vdW-DF2 made the structures and vibrations, from starts that learned potentials proposed, and r²SCAN+rVV10, optB88-vdW and RPBE are single points on those structures. optB88-vdW is close kin to rev-vdW-DF2, so their agreement shows little. RPBE has no dispersion, so it binds large fragments too weakly, to the slab and to each other. A star marks what is adsorbed. Energies are electronic, with no zero-point energy unless they say so. PET-MAD ran with D3 dispersion. The slab is Ru64, with its lowest 32 atoms held, in a cell of 1.02 nm² by 25 Å, with a dipole correction. Its k-mesh is 2×2 shifted for structures and 3×3 shifted for energies, which are extrapolated from a Gaussian smearing of 0.2 eV. Each energy had a search for lower electronic states. rev-vdW-DF2's also tested for a magnet, and the other methods have spin only where it found one. In a bond or a structure the slab's atoms are marked (s) and the layer's (l), and z is from the slab's highest atom under the layer alone. Atoms count as bonded within 1.22 times the sum of their covalent radii plus 0.1 Å, and hollows of different stacking aren't told apart. Wavenumbers are with the slab held still, so by the reduced mass the stretch of a bond to one of its atoms is too low, by up to about half where that atom is much the lighter. The layer is held still too, so the stretch of a heavy atom's bond to one of its light atoms can be several times too low. The layer's copies are spectators, and whatever the equation names is added to them. Every structure has that same count, which stay whole on the slab but are arranged anew, and its energy is taken against the layer alone, as its own search arranged it, which needn't be the lowest way. What is added can squeeze the spectators into the rest of a small cell, which can cost more than on a wide face at this coverage. Only a metal atom that is added, bare or in a complex, may bond to spectators, and not if one of its ligands is their like. Any other bond to one counts as another species, and so as another step. Whether such a layer would form, or last at a process's temperature, isn't tested here. Each reactant and product is at its lowest found, in a cell of its own with the whole layer.", "the_layer_alone_in_rev-vdW-DF2": {"copies_by_their_bonds": {"Cl to 3 Ru": 4, "Cl to 2 Ru": 2}}, "search": "The learned potential PET-MAD began 18 scans and 40 guesses with the bonds half made, tried tops in 80 further arrangements of the spectators, and refined the lowest. DFT tried 3 of its lowest paths, and a lower one may exist. Moves between sites, of the spectators too, are taken to be faster than the step.", "known_errors": ["Against 15 barriers of small molecules on Ru, Rh, Ir and NiAl, derived from measurements (three are those of functionals that match molecular beams, one of them RPBE), the mean absolute error was 0.41 eV (46% of the mean size) in rev-vdW-DF2, 0.50 (55%) in r²SCAN+rVV10, 0.35 (39%) in optB88-vdW and 0.16 (18%) in RPBE. On average rev-vdW-DF2 put the 7 from the gas 0.56 eV (77%) too low, the 5 splittings on the surface 0.29 eV (31%) too low and the 3 recombinations 0.28 eV (22%) too high. In rev-vdW-DF2, 29 differences between them of over 0.2 eV (0.87 on average) were 58% off, and 86% had the right sign. So rev-vdW-DF2 missed our pass mark (0.2 eV and 25%, with differences under 50% off and 85% right in sign). RPBE met it. Trends between faces are barely tested. No measured case had a halogen, a precursor or a large ligand, or was on Mo or a silicide.", "That check is of clean faces. Among spectators only two values were checked, water's binding among O on Ru and CO's barrier to burning among O on Rh (with 0.44 of a layer, against the measured 0.5), and the mean absolute error was 0.18 eV (20% of the mean size) in rev-vdW-DF2, 0.33 (37%) in r²SCAN+rVV10, 0.18 (21%) in optB88-vdW and 0.27 (30%) in RPBE. These are too few for a pass.", "A lower arrangement may exist. A fragment that is no step's reactant has seldom had such a start.", "Of 161 random states and tops on covered faces, a search twice as long from another seed found one lower by over 0.1 eV for 29 (18%), by 1.12 eV at most, and only a higher one for 25. It found one for 1 of the 2 that had none.", "In 14 random cases with no spin in the narrower cells, VASP's r²SCAN+rVV10 gave the saddles' heights over their two ends within 0.008 eV of this program's on average (1.0% of their mean size), and 0.04 eV at worst."], "outcome": "The top is a saddle that was converged on DFT's forces, with a negative curvature along its mode. DFT relaxations from its two sides gave the structures before and after it. Those could stop at 0.05 eV/Å, so either may be a shelf and no true minimum.", "top_above_the_reactants_eV": {"covered": {"rev-vdW-DF2": 1.77, "r²SCAN+rVV10": 1.8, "optB88-vdW": 1.8, "RPBE": 2.15, "range": "0.38 eV, 20% of their mean size (0.03 eV without RPBE)"}, "clean": {"r²SCAN+rVV10": 1.95, "optB88-vdW": 1.77, "RPBE": 1.83}}, "top_above_the_products_eV": {"covered": {"rev-vdW-DF2": 0.75, "r²SCAN+rVV10": 0.76, "optB88-vdW": 0.78, "RPBE": 0.89, "range": "0.14 eV, 18% of their mean size (0.03 eV without RPBE)"}}, "reaction_energy_eV": {"covered": {"rev-vdW-DF2": 1.01, "r²SCAN+rVV10": 1.04, "optB88-vdW": 1.01, "RPBE": 1.26, "range": "0.25 eV, 23% of their mean size (0.03 eV without RPBE)", "signs": "agree"}}, "rise_of_the_top_from_the_clean_face_eV": {"r²SCAN+rVV10": 0.48, "optB88-vdW": 0.32, "RPBE": 0.79, "signs": "agree"}, "rates": {"about": "By transition-state theory, at kT/h over the highest in free energy of the top and the two sides, with no tunnelling, diffusion or count of equivalent paths. Where two fragments meet, a constant is per site, and is to be multiplied by both coverages. The adsorbate's atoms vibrate harmonically on a rigid slab, with imaginary modes and those under 50 cm⁻¹ raised to that, which understates the entropy of what is loosely bound. They leave out the layer's own vibrations and the entropy of its arrangements.", "°C": [200, 300, 400], "forward": {"rev-vdW-DF2_zero_point_change_to_the_top_eV": -0.13, "rev-vdW-DF2_prefactor_over_the_top_at_300_°C_per_s": "9.6e+11", "log10_rate_constant_per_s": {"rev-vdW-DF2": [-5.5, -2.4, -0.2], "r²SCAN+rVV10": [-5.9, -2.7, -0.5], "optB88-vdW": [-5.8, -2.7, -0.5], "RPBE": [-9.5, -5.7, -3.1], "range": [4.0, 3.3, 2.9], "range_without_RPBE": [0.4, 0.3, 0.3]}}, "backward": {"rev-vdW-DF2_zero_point_change_to_the_top_eV": -0.02, "rev-vdW-DF2_prefactor_over_the_top_at_300_°C_per_s": "2.6e+12", "log10_rate_constant_per_s": {"rev-vdW-DF2": [4.5, 5.9, 6.9], "r²SCAN+rVV10": [4.4, 5.9, 6.9], "optB88-vdW": [4.2, 5.7, 6.7], "RPBE": [3.1, 4.8, 5.9], "range": [1.4, 1.1, 1.0], "range_without_RPBE": [0.3, 0.2, 0.2]}}}, "in_rev-vdW-DF2": {"apart": {"CH3CH2OH*": "O to 1 Ru", "Cl*": "Cl to 2 Ru", "CH3CH2O*": "O to 3 Ru", "HCl*": "Cl to 1 Ru"}, "along_the_path": {"before": {"eV_against_the_top_on_the_structures_mesh": -1.42, "parting_O8–H9_Å": 1.0, "forming_H9–Cl10_Å": 2.0, "bonded": "O to 1 Ru; Cl to 1 Ru"}, "top": {"eV_against_the_top_on_the_structures_mesh": 0.0, "parting_O8–H9_Å": 1.89, "forming_H9–Cl10_Å": 1.33, "bonded": "O to 3 Ru; Cl to 1 Ru"}, "after": {"eV_against_the_top_on_the_structures_mesh": -0.19, "parting_O8–H9_Å": 3.62, "forming_H9–Cl10_Å": 1.32, "bonded": "O to 3 Ru; Cl to 1 Ru"}}, "at_the_top": {"bonds_to_the_slab_Å": {"O8–Ru(s)": [2.21, 2.23, 2.33], "Cl10–Ru(s)": [2.53]}, "own_bonds_Å": {"C1–C5": 1.51, "C5–O8": 1.46, "H9–Cl10": 1.33}, "bader_charge_e": -0.42, "bader_charges_e": {"C1": 0.02, "C5": 0.43, "O8": -1.03, "Cl10": -0.28}, "work_function_eV": {"the_layer_alone": 5.26, "with_it": 4.82}, "wavenumbers_cm-1": "250i 80 91 92 121 163 179 210 231 285 365 473 530 785 821 974 1068 1117 1241 1325 1362 1425 1438 1460 2356 2936 2938 2980 3006 3028", "to_the_nearest_spectators_Å": ["H6–Cl(l) 2.58", "H7–Cl(l) 2.84", "H3–Cl(l) 2.97"], "structure_Å": "C1 0.00 0.00 3.80; H2 0.29 0.11 4.86; H3 0.51 -0.88 3.39; H4 -1.09 -0.18 3.76; C5 0.39 1.25 3.05; H6 1.47 1.42 3.08; H7 -0.09 2.15 3.48; O8 -0.01 1.16 1.65; H9 -1.73 1.58 2.30; Cl10 -2.73 2.44 2.51; Ru(s) 1.45 0.32 0.05; Ru(s) 0.12 2.63 0.00; Ru(s) -1.23 0.31 -0.02; Ru(s) -2.63 2.64 -0.01; Cl(l) 2.95 -0.38 1.95; Cl(l) 0.24 4.56 2.01; Cl(l) -1.25 -2.79 1.93"}}, "run_times": ["a search for a fragment's layers with the learned potential PET-MAD (77 atoms): 969 s on 16 vCPUs (AMD EPYC).", "anneals by molecular dynamics, and relaxations with a learned potential, and not DFT (70 atoms): 92 s on one shared H100.", "relaxations with a learned potential, and not DFT (70 atoms): 1 s on one shared H100.", "rev-vdW-DF2 relaxation of a slab in our DFT code, 4 runs (70 atoms): 33 to 39 s each on 16 vCPUs (AMD EPYC).", "rev-vdW-DF2 single point on a slab in our DFT code, with a search for lower electronic states, 4 runs (70 to 80 atoms): 27 to 436 s each on 16 vCPUs (AMD EPYC, Intel Xeon).", "a search for a fragment's poses with the learned potential PET-MAD (73 atoms): 153 s on 16 vCPUs (AMD EPYC).", "a search for a step's saddles with the learned potential PET-MAD, 2 runs (74 to 80 atoms): 728 to 1,951 s each on 16 vCPUs (AMD EPYC, Intel Xeon).", "a search for a fragment's poses among spectators with the learned potential PET-MAD (79 atoms): 726 s on 16 vCPUs (Intel Xeon).", "rev-vdW-DF2 search for a saddle and its ends in our DFT code, with the learned potential PET-MAD choosing the steps (80 atoms): 1,366 s on 16 vCPUs (AMD EPYC).", "r²SCAN+rVV10 single point on a slab in our DFT code, with a search for lower electronic states, 2 runs (70 to 80 atoms): 141 to 248 s each on 16 vCPUs (AMD EPYC, Intel Xeon).", "optB88-vdW single point on a slab in our DFT code, with a search for lower electronic states, 2 runs (70 to 80 atoms): 41 to 144 s each on 16 vCPUs (AMD EPYC, Intel Xeon).", "RPBE single point on a slab in our DFT code, with a search for lower electronic states, 2 runs (70 to 80 atoms): 38 to 56 s each on 16 vCPUs (AMD EPYC).", "rev-vdW-DF2 force constants of an adsorbate by finite differences in our DFT code, 2 runs (80 atoms): 587 to 764 s each on 16 vCPUs (AMD EPYC, Intel Xeon)."]}